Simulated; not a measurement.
{"formula": "SnNbS2", "space_group": "P6_3/mmc", "property": "phonon-limited electrical resistivity", "method": {"name": "Harmonic phonons and their coupling to the electrons by linear response in PBEsol, with spin–orbit coupling, and then the Boltzmann equation, whose result our own script scales to the converged plasma energy", "program": "dft", "known_error": "In our tests on 16 heavy metals it gave 0.6 to 1.3 times the measured resistivities, and typically 0.85 times."}, "notes": ["The mesh of phonons stands for a supercell 13 Å wide. The electrons' smearing of 0.4 eV, with which the phonons were calculated, can hide a weak charge-density wave. For the sums over the Fermi surface, the phonons and their coupling were interpolated onto a much denser mesh.", "The resistivity that is given without an axis is the inverse of the conductivity's mean over directions, the mean free path is a mean too, and the plasma energy a root mean square.", "It's in PBEsol since the DFT code's linear response in r²SCAN doesn't take spin–orbit coupling."], "caution": "Some of these results are doubtful; see the notes after them.", "structure": {"cell": {"a": 3.345, "c": 17.426}, "sites": [["Sn", "2a", 0, 0, 0], ["Nb", "2c", "1/3", "2/3", 0.25], ["S", "4e", 0, 0, 0.161]], "relaxed_in": "r²SCAN", "starting_structure": "a measured one from the Crystallography Open Database"}, "values": {"resistivity_300K_microohm_cm": 29, "resistivity_by_axis_300K_microohm_cm": {"a": 22, "c": 66}, "resistivity_rise_300K_percent_per_K": 0.36, "resistivity_77K_microohm_cm": 5.5, "resistivity_of_8nm_wire_along_best_of_three_axes_300K_microohm_cm": null, "current_weighted_mean_free_path_300K_nm": 11, "drude_lifetime_300K_fs": 10, "electronic_thermal_conductivity_by_wiedemann_franz_300K_W_per_m_K": 26, "plasma_energy_eV": 4.1, "plasma_energy_by_axis_eV": {"a": 4.8, "c": 2.1}, "root_mean_square_fermi_speed_1e6_m_per_s": 0.75, "states_of_both_spins_at_fermi_level_per_eV_per_atom": 0.23, "electron_phonon_coupling_lambda": null, "transport_electron_phonon_coupling": 0.48, "phonon_energy_below_which_half_of_the_transport_coupling_lies_meV": 10, "phonon_energy_below_which_half_of_the_resistivity_at_77K_lies_meV": 8.4}, "ground_state": {"method": "r²SCAN", "program": "dft", "energy_above_hull_meV_per_atom": 0, "magnetic_order": "none"}, "notes_on_the_results": {"notes": ["The values aren't for the structure given, but for the one to which it relaxes again in PBEsol without spin–orbit coupling, where its volume is 3.0% smaller.", "The density of states is averaged over much less than 0.1 eV, and a mean over that range differs from it.", "In μΩ cm, the resistivity is 1207 times the transport coupling, λ_tr, over the square of the plasma energy in eV, times 0.96 for how fully 300 K excites the phonons, and times 0.87 for the rest: the current favours the states that scatter least, and the bands change within kT of the Fermi level. The rise with temperature and the value at 77 K are by Ziman's formula, which at 77 K lay 10 to 80% above the full Boltzmann equation in our tests.", "A square wire 8 nm wide along the best of three directions at right angles would have 34.6 μΩ cm, if its walls scatter every electron diffusely. That isn't converged, so it isn't among the values.", "The mean free path isn't scaled to the converged plasma energy, and its convergence with the mesh for the Fermi surface wasn't checked. With an eighth of the points on the mesh for the Fermi surface, the resistivity comes out 39% higher, and changes by up to 40% along single directions, and the wire's differs by 30%. That is usually mostly the coarser mesh's own error, and no error bar. The density of states on the mesh for the Fermi surface is 5% above the converged one, so λ is probably about as much too high. The figure that is given for the states at the Fermi level is the converged one, and not the mesh's. The phonons' own mesh wasn't refined. At q = (0, 0, 0.5) and q = (0.5, 0, 0.5) in the reciprocal axes of the cell that is given, where a distortion would double the primitive cell, the phonons are merely interpolated, so an instability there could be missed.", "λ comes out at 0.42, but isn't among the values, since it isn't shown to be converged with the meshes.", "The calculation of its superconductivity also tried meshes that this one didn't, and came to no settled result. Its Fermi surface has features that are too fine for the mesh."]}, "run_times": {"this_property": ["PBEsol single point, 2 runs (8 atoms): 5 s (98 k-points) and 12 s (675 k-points) on 4 vCPUs (AMD EPYC).", "PBEsol relaxation (8 atoms, 363 k-points, 6 steps): 12 s on 4 vCPUs (AMD EPYC).", "PBEsol+SOC DFPT electron–phonon coupling with its ground state, Boltzmann resistivity and Eliashberg equations (8 atoms, 432 k-points, 16-point q-mesh, 3,456-point fine k- and q-mesh): 91 min on 60 vCPUs (AMD EPYC).", "Together these used 91 vCPU-hours."]}}